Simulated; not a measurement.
{"formula": "AmSbO4", "space_group": "P2_1/c", "property": "electric field gradients and quadrupole couplings", "method": {"name": "r²SCAN", "program": "dft", "known_error": "In our tests on 74 crystals, none a known magnet or with a U, 83 quadrupole couplings lay typically 10% from the measured ones, but small ones can be far off, and in four salts with nearly degenerate d orbitals Fe's Mössbauer splittings were mostly 1.6 to 3 times too large."}, "notes": ["The gradients are for atoms at rest. Vzz is the tensor's principal value of largest size. A coupling is the size of eQVzz/h, for the isotope's tabulated quadrupole moment Q (Stone, IAEA, INDC(NDS)-0833, 2021). A site's number counts its element's sites in the structure's order.", "Spin–orbit coupling is left out, which can move the gradients at and beside Am and Sb. In our tests it moved some heavy elements' by next to nothing, and Bi's in Bi₂Se₃ by over half.", "The gradients are those of the magnetic state, whose order, uneven filling of the orbitals or slight distortion can give a site a gradient or an asymmetry that the structure's symmetry forbids. Where it makes a site's atoms differ, the largest is given. An NQR line leaves out the hyperfine field of that order, which would split it.", "The remaining notes are on the crystal's structure and ground state.", "Rough estimates, from structures that learned potentials relaxed, put some other structures of this formula higher, and DFT didn't calculate them.", "Nearly all the compounds of Am from which the hull is built are copies of like elements' compounds, so a missing competing phase is likelier than usual.", "A partly filled 5f shell has several states in r²SCAN, and a calculation can end in one that is up to 0.1 eV per atom above the lowest, with another gap and another ranking of the magnetic orders. In our tests against measurement, r²SCAN bound trivalent americium too weakly, by about 0.8 eV for each Am atom, and tetravalent by 0.4. So it can make americium divalent where it really isn't.", "The ground state's moments on americium are the spins alone, without the orbital moments that spin–orbit coupling brings. In trivalent americium, the usual kind, the orbital moment cancels the spin, so americium may really have no moment.", "r²SCAN puts the filled 5f levels of americium too high and the empty ones too low, so the real gap may be much wider than r²SCAN's, as it was by 1.5 to 2 eV in our tests of three dioxides.", "The ground state's two gaps alone don't show whether spin–orbit coupling has inverted the bands.", "With spin–orbit coupling a gap in r²SCAN is usually too narrow, unless the bands are inverted, so it needn't be nearer the real one than the gap without.", "r²SCAN can choose the wrong magnetic order, or give one to a crystal that really has none."], "caution": "The crystal's structure or ground state is in some doubt; see the notes after the results.", "values": {"sites": {"Am": {"Vzz_1e21_V_per_m2": null}, "Sb": {"Vzz_1e21_V_per_m2": 5.72, "asymmetry": 0.17, "Vzz_axis": "at 87° to its shortest bond (to O)", "isotope": "121Sb", "quadrupole_coupling_size_MHz": 75.1, "highest_NQR_line_MHz": 22.4}, "O1": {"Vzz_1e21_V_per_m2": 7.22, "asymmetry": 0.14, "isotope": "17O", "quadrupole_coupling_size_MHz": 4.47, "highest_NQR_line_MHz": 1.34}, "O2": {"Vzz_1e21_V_per_m2": 7.99, "asymmetry": 0.08, "isotope": "17O", "quadrupole_coupling_size_MHz": 4.95, "highest_NQR_line_MHz": 1.48}, "O3": {"Vzz_1e21_V_per_m2": 11.3, "asymmetry": 0.56, "isotope": "17O", "quadrupole_coupling_size_MHz": 7.02, "highest_NQR_line_MHz": 2.0}, "O4": {"Vzz_1e21_V_per_m2": 11.8, "asymmetry": 0.72, "isotope": "17O", "quadrupole_coupling_size_MHz": 7.28, "highest_NQR_line_MHz": 2.02}}}, "structure": {"cell": {"a": 7.697, "b": 5.462, "c": 7.656, "beta": 100.29}, "sites": [["Am", "4e", 0.1454, 0.2291, 0.3986], ["Sb", "4e", 0.3371, 0.7327, 0.1976], ["O", "4e", 0.1221, 0.5179, 0.1696], ["O", "4e", 0.1653, -0.003, 0.1322], ["O", "4e", 0.3302, 0.6408, 0.9437], ["O", "4e", 0.4424, 0.0844, 0.8007]], "relaxed_in": "r²SCAN", "starting_structure": "a guess, made by putting other elements into another crystal's structure, with its cell estimated from like compounds, by learned potentials and a fit to DFT's volumes"}, "ground_state": {"method": "r²SCAN", "program": "dft", "energy_above_hull_meV_per_atom": 0, "magnetic_order": "antiferromagnetic", "kind_of_order_is_decided_in_this_method": false}, "notes_on_the_results": {"notes": ["In 10²¹ V/m², Vzz comes out as +33.1 (asymmetry 0.31) at Am. That isn't given as a value, since the f shell may be partly filled, and this calculation can't be relied on for which of its orbitals are filled.", "By Löwdin's projections, Sb's p orbital along the axis of Vzz holds 0.57 electrons, and the two across it 0.58 each on average. These counts move charge from anions to cations, so they compare only between sites with like neighbours, and to about 0.03 electron. In our tests an imbalance of under 0.2 electron followed the gradient poorly.", "The remaining notes are on the crystal's structure and ground state.", "The magnetic order is undecided, since the lowest states are too close to rank with confidence.", "The gap depends on the order: in r²SCAN and on the same k-points, another state, with a net moment of 3.0 μB per formula unit, has a gap that is 0.11 eV narrower."]}, "run_times": {"this_property": ["r²SCAN single point with electric field gradients (24 atoms, 120 k-points, spin-polarised): 92 s on 16 vCPUs (Intel Xeon).", "r²SCAN single point (24 atoms, 120 k-points, spin-polarised): 55 s on 16 vCPUs (AMD EPYC).", "Together these used 39 vCPU-minutes."]}}